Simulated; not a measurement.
{"formula": "ZrBr2Cl2", "space_group": "P2/c", "property": "spin–orbit splittings at the band edges", "method": {"name": "r²SCAN with spin–orbit coupling", "program": "dft", "known_error": "In our tests on 11 semiconductors with no atom heavier than tellurium, r²SCAN's split-off energies were typically 5% under the measured ones (in Carrier and Wei, arXiv:cond-mat/0403409), while its gaps are usually too narrow, and its spin splittings have had only one test against measurement (Sakano et al., arXiv:1205.3005)."}, "notes": ["The bands, and so the gap, were made self-consistent with spin–orbit coupling, with no atom moved.", "The crystal has an inversion, which with time reversal keeps every level twofold, so no band's spins are split.", "Coordinates of k are in the reciprocal axes of the conventional cell.", "The remaining notes are on the crystal's structure and ground state.", "The gap of a halide in r²SCAN+rVV10 is typically 25 to 35% too narrow, by our tests."], "structure": {"cell": {"a": 6.32, "b": 7.918, "c": 6.214, "beta": 104.38}, "sites": [["Zr", "2e", 0, 0.1555, 0.25], ["Br", "4g", 0.2635, 0.3573, 0.4759], ["Cl", "4g", 0.2255, 0.0998, 0.9794]], "relaxed_in": "r²SCAN+rVV10", "starting_structure": "a calculated one, made by putting other elements into a structure from the Materials Project or the Crystallography Open Database and relaxing it with the learned potential PET-OMat"}, "values": {"r²SCAN_gap_without_the_coupling_eV": 3.3, "r²SCAN_gap_with_the_coupling_eV": 3.26, "valence_top_at": "Γ", "conduction_bottom_at": "zone-boundary point k = (0, 0.5, 0)", "valence_spin_splitting_meV": 0, "valence_spin_splitting_coefficient_α_eV_Å": 0, "conduction_spin_splitting_meV": 0, "conduction_spin_splitting_coefficient_α_eV_Å": 0}, "ground_state": {"method": "r²SCAN+rVV10", "program": "dft", "energy_above_hull_meV_per_atom": 0, "magnetic_order": "none"}, "notes_on_the_results": {"notes": ["Without the coupling, neither edge is a threefold level that lies clear of the other bands, so no split-off energy is given."]}, "run_times": {"this_property": ["r²SCAN single point, 2 runs (10 atoms): 5 s (36 k-points) and 17 s (126 k-points) on 4 vCPUs.", "r²SCAN single point with band energies (10 atoms, 36 k-points, bands at 86 k-points): 4 s on 16 vCPUs (AMD EPYC).", "r²SCAN single point with band energies (10 atoms, 36 k-points, bands at 31 k-points): 21 s on 4 vCPUs (Intel Xeon).", "r²SCAN+SOC single point with band energies (10 atoms, 36 k-points, with a search for the band edges over many further k-points): 7 s on 16 vCPUs (AMD EPYC).", "Together these used 5.8 vCPU-minutes."]}}